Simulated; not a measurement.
{"film": "amorphous Ga–Zn oxide (Ga:Zn = 1:2)", "defect": "one H in an oxygen vacancy", "series": "Single H atoms in oxygen vacancies in amorphous Ga–Zn oxide (Ga:Zn = 1:2), from site to site", "method": "Plane-wave PAW DFT in our DFT code, at the one k-point (¼, ¼, ¼) and at the film's own fixed lattice. r²SCAN found the structures, with the middle of a smooth cutoff at 330 eV in the searches and then at 540 eV. HSE06, DD-PBE0 and HISS are single points at those structures, at 510 eV. DD-PBE0 has 1/ε∞ = 0.302 of exact exchange, by the film's calculated ε∞, and HISS is a double range-separated hybrid. An even number of electrons was relaxed without spin, and then tested for a lower magnetic state in r²SCAN, but in the hybrids only at saddles with a narrow gap. \"HSE06, relaxed\" is no single point, but has each structure converged again in HSE06. At each charge DFT relaxed starting structures about the site, and for a full shell that stayed there a learned potential proposed more. The lowest form at the site was taken, which needn't be the lowest in the cell. Where hops were searched, it then settled, step by step, into any lower minimum that it reaches with its electrons kept, either over less than 0.2 eV or, if that minimum is no hop away, by a way no higher than its lowest hop. Values are for the settled form unless they say otherwise. Only forms with the H on metal were searched, and a hydroxyl beside trapped electrons may lie lower. Further electrons count as the defect's if a metal within 4.2 Å of the H has a good share of them, so their trap may be a new bond beside it. Some starts at −1 moved metals or an O by 1 to 3 Å to make room for one, and how fast such a form arises is unknown. The learned potential followed up only the first round of those starts, and only where that gave a new or lower form. A formation energy has the Fermi level at the conduction edge, counts O from ½O₂ and H from ½H₂ at rest, and has Kumagai and Oba's correction for a charge's images. A level (q/q′) is the Fermi level at which those charges tie. Levels are counted from the same method's conduction edge in the perfect cell, with its atoms at rest, so a negative one is in the gap and a positive one in the band. That edge is at Γ, from a 2×2×2 mesh. Electrons that spread over more than a quarter of the atoms are the band's, and give no value. Atoms' shares and charges, lengths and harmonic wavenumbers are r²SCAN's. A free energy adds the ideal gas and three modes for each atom that comes or goes, and no other change in the film's vibrations or edges. To see whether the glass itself had relaxed, each full shell's form was undone, with any missing O put back in the best of up to 25 holes. A form one hop away wasn't, and may include such a gain. It's the end of one of the lowest few hops, and others may end lower. In, Ga and Zn count as bonded to O within 2.65, 2.35 and 2.5 Å, and to H within 2.45, 2.2 and 2.25. A bond to O is broken or made if it passes that by 0.15 Å on both sides. Coordinates are in Å from the O, the vacant site, the H or the middle of two H.", "film's_making": "The film is modelled by 7 cubic, periodic and stoichiometric cells of 156 atoms, with no surface and no hydrogen of their own. A learned potential cooled each from a melt, at 30 K/ps from 1,900 to 700 K, at no pressure. Most compositions were cooled more slowly, but those like this one then tend to crystallise. 1 more of this film's cells was dropped for beginning to crystallise. r²SCAN relaxed the cells to zero pressure, though a cube keeps a shear stress of about 1 GPa, and aged them: it put a vacancy (neutral, and +2) or a proton at each O, or a hydride beside each metal atom, relaxed, undid that and relaxed again, and kept any form that was over 0.04 eV lower with no O–O or metal–metal bond. A wider search can still find lower ones. A sputtered or ALD film isn't made so, and its structure may differ.", "known_errors": "At 34 sites r²SCAN's search was repeated with twice the effort and another seed. Of their 60 forms, 49 kept their energy within 0.05 eV. Seven came out lower, by up to 0.4 eV (about 30% of r²SCAN's gap), and four higher, by up to 0.75. Forms in five compositions were relaxed again in cells eight times as large, in r²SCAN at the lower cutoff and with no new search. Some bare vacancies then gave their electrons to the band, and fell by 0.4 to 1.5 eV (30% of r²SCAN's gap or more), so the small cell can hold forms that a film wouldn't. They were all three neutral ones whose filled level lay within 0.3 eV of the conduction edge, three of 13 from there to 0.7, and seven of nine at +1 within 0.6, but none of 13 deeper forms. With electrons kept at the defect, 39 levels moved by 0.05 eV (root mean square; 4% of that gap), and 81 formation energies by 0.06, but 20 others, in which more than five atoms move over 0.5 Å, by 0.18 (15%). At the same structures, 16 r²SCAN levels differed in VASP by 0.04 eV, and 40 formation energies by 0.07 (root mean squares; 3 and 5% of the gap). From each method's conduction edge, 29 levels lay on average 0.57 eV higher in r²SCAN than in the RPA with G₀W₀'s edge, and 0.40 higher in HSE06 (19 and 14% of G₀W₀'s gap). DD-PBE0's and HISS's differed from the RPA's by 2 and 5% of it (root mean squares), though their gaps are 17% wider. Those tests were made before starts that rearrange the film were added at −1. With about twice the starts, that form's energy then stayed within 0.05 eV at 11 of 16 sites, fell at two, by up to 0.7 eV (about half of r²SCAN's gap), and rose at three, by up to 0.5. In cells eight times as large, 20 forms with two electrons trapped beside one H were relaxed again too. Five of the nine whose filled level lay over r²SCAN's conduction edge or within 0.3 eV of it gave them to the band, but none of 11 deeper ones. With their electrons kept, their levels moved by 0.05 eV (root mean square; 3% of r²SCAN's gap). ", "lab_check": "We found no measured thermodynamic level or formation energy of this defect in an amorphous film, so those and their trends with composition are unchecked. In crystalline ZnO, r²SCAN makes H on an O site a shallow donor, as is observed. Five of hydrogen's harmonic wavenumbers in crystalline ZnO and In₂O₃ were 5.3% from measured ones in r²SCAN (root mean square, with the stretches' anharmonicity taken out), which just misses our bar of 5%. This defect's two were 8% low and 5% high. HSE06's gap of amorphous InGaZnO₄ is 21% under measured ones, and DD-PBE0's and HISS's are 8 to 9% over.", "cell": {"atoms": "Ga24 Zn48 O84", "side_Å": 12.56, "film's_density_g/cm³": 5.14}, "site": "cell 1, site 117 (Ga2Zn), an O that was chosen at random, apart from its cell's others", "that_O_in_the_perfect_film": {"its_metals_(and_how_many_O_each_has)": "Ga at 1.85 Å (4 O), Ga at 1.87 Å (5 O), Zn at 2.00 Å (4 O)", "Bader_charge_e": -1.32, "electron's_potential_energy_over_the_mean_at_O_eV": 0.26, "atoms_within_3.5_Å_xyz": "O 0.00 0.00 0.00; Ga -0.66 -1.62 0.60; Ga 1.43 0.84 -0.88; Zn -1.54 0.86 0.95; O 1.77 -1.01 -1.76; O -1.94 -0.96 1.82; O 1.43 2.43 0.25; O -0.57 1.65 2.35; O -1.14 -0.63 -2.78; O -2.09 -2.24 -0.42; O -2.94 0.92 -0.43; Zn -2.61 -0.71 -1.54; O 0.53 -2.89 1.09; O 1.04 1.73 -2.47; Ga 0.40 -1.62 -2.81; Ga 0.98 2.53 2.06"}, "cell's_gap_eV": {"r²SCAN": 1.54, "HSE06": 2.8, "DD-PBE0": 4.03, "HISS": 3.71, "HSE06, relaxed": 2.83}, "calculated_static_permittivity_in_the_correction": 10.6, "charges": [{"charge": "+1", "starting_structures": "28", "hydrogen_is": "H on metal", "hydrogen": [{"nearest_O_Å": 2.625, "its_metals": "Ga at 1.61 Å (3 O), Zn at 1.91 Å (3 O)", "Bader_charge_e": -0.41}], "from_the_chosen_site_Å": 0.58, "film's_change": {"furthest_move": "Zn by 2.39 Å", "move_over_0.5_Å": "2 Zn and 1 O", "bonds_broken": "1 Ga–O and 2 Zn–O", "bonds_made": "1 Zn–O"}, "atoms_within_3.5_Å_xyz": "H 0.00 0.00 0.00; Ga -0.70 -1.41 0.34; Zn 0.37 0.30 1.85; O 1.78 -0.43 -1.88; O -0.81 -1.29 2.23; O 0.61 -2.73 0.48; O -0.07 2.05 1.97; Ga 1.88 1.48 -1.57; O -2.27 -1.79 -0.46; O -1.03 -0.11 -2.79; O 1.98 -0.64 2.37; O 1.59 2.77 -0.29; Ga 0.46 -1.12 -2.99; Zn -2.66 -0.37 -1.81; Zn 2.38 -2.06 1.00; O -2.90 1.33 -1.00", "H's_wavenumbers_cm⁻¹": [1713, 918, 626], "formation_energy_eV": {"r²SCAN": 3.4, "HSE06": 3.48, "DD-PBE0": 3.96, "HISS": 3.95, "HSE06, relaxed": 3.5}, "of_which_the_images'_correction_in_r²SCAN_eV": 0.1, "a_lower_form_one_hop_away": {"hop": "from H on metal to a hydroxyl", "barrier_in_r²SCAN_eV": 1.2, "formation_energy_eV": {"r²SCAN": 3.25, "HSE06": 3.24, "DD-PBE0": 3.78, "HISS": 3.9, "HSE06, relaxed": 3.26}}, "to_add_for_a_free_energy_eV": {"for its O, against 0.2 bar of O₂": {"100 °C": -0.39}, "for its H, against 0.05 bar of H₂": {"100 °C": 0.32}, "note": "Those two gases can't be in equilibrium together. In H₂, water sets a far lower potential for O, which wasn't calculated."}}, {"charge": "0", "starting_structures": "12, of which 6 gave electrons to the conduction band", "hydrogen_is": "H on metal", "hydrogen": [{"nearest_O_Å": 2.438, "its_metals": "Ga at 1.66 Å (4 O), Zn at 1.70 Å (2 O)", "Bader_charge_e": -0.42}], "trapped_electrons": {"of_the_highest_filled_level": "Ga with 3 O has 24% (and gains 0.50 e), Zn with 2 O has 15% (and gains 0.28 e)", "closest_of_those_metals": "Ga–Zn at 2.53 Å, against 2.65 in the perfect film"}, "from_the_chosen_site_Å": 0.59, "film's_change": {"furthest_move": "O by 1.76 Å", "move_over_0.5_Å": "3 O and 2 Zn", "bonds_broken": "1 Ga–O and 2 Zn–O", "bonds_made": "2 Ga–O and 2 Zn–O"}, "trapped_electrons'_Kohn–Sham_level_eV": {"r²SCAN": -0.47, "HSE06": -1.19, "DD-PBE0": -2.3, "HISS": -1.85, "HSE06, relaxed": -1.1}, "formation_energy_eV": {"r²SCAN": 4.39, "HSE06": 4.29, "DD-PBE0": 4.34, "HISS": 4.59, "HSE06, relaxed": 4.29}}, {"charge": "−1", "starting_structures": "105, of which 37 gave electrons to the conduction band, 5 trapped their charge elsewhere in the film and 6 went to another place or bonding", "hydrogen_is": "H on metal", "hydrogen": [{"nearest_O_Å": 2.479, "its_metals": "Ga at 1.65 Å (4 O), Zn at 1.66 Å (2 O)", "Bader_charge_e": -0.46}], "trapped_electrons": {"of_the_highest_filled_level": "Ga with 3 O has 25% (and gains 0.78 e), Zn with 2 O has 20% (and gains 0.47 e)", "closest_of_those_metals": "Ga–Zn at 2.33 Å, against 2.65 in the perfect film"}, "from_the_chosen_site_Å": 1.33, "film's_change": {"furthest_move": "O by 1.81 Å", "move_over_0.5_Å": "3 O and 2 Zn", "bonds_broken": "1 Ga–O and 2 Zn–O", "bonds_made": "2 Ga–O and 1 Zn–O"}, "atoms_within_3.5_Å_xyz": "H 0.00 0.00 0.00; Ga 1.61 0.00 -0.35; Zn -1.01 -0.49 1.23; O 1.25 0.65 -2.04; O 1.83 1.46 0.89; O 1.67 -1.98 -0.77; O -1.22 -1.69 -1.75; O -0.48 0.63 2.70; Zn -0.70 -0.17 -2.75; O -2.87 -0.27 0.24; Zn 0.04 2.33 -2.06; O -0.05 3.11 -0.35; Ga 1.10 1.52 2.63; Ga 0.32 -2.66 -1.83; O -1.72 1.48 -2.38; Ga -0.73 -2.75 1.71; Zn -2.74 -2.08 -0.61", "H's_wavenumbers_cm⁻¹": [1867, 883, 669], "trapped_electrons'_Kohn–Sham_level_eV": {"r²SCAN": -0.18, "HSE06": -0.87, "DD-PBE0": -1.93, "HISS": -1.42, "HSE06, relaxed": -0.89}, "formation_energy_eV": {"r²SCAN": 4.47, "HSE06": 4.09, "DD-PBE0": 3.65, "HISS": 4.09, "HSE06, relaxed": 4.07}, "of_which_the_images'_correction_in_r²SCAN_eV": 0.16, "to_add_for_a_free_energy_eV": {"for its O, against 0.2 bar of O₂": {"100 °C": -0.39}, "for its H, against 0.05 bar of H₂": {"100 °C": 0.33}, "note": "Those two gases can't be in equilibrium together. In H₂, water sets a far lower potential for O, which wasn't calculated."}}], "level_(+1/−1)_from_the_conduction_edge_eV": {"r²SCAN": 0.53, "HSE06": 0.3, "DD-PBE0": -0.16, "HISS": 0.07, "HSE06, relaxed": 0.29}, "that_level_with_the_lower_forms_one_hop_away_eV": {"r²SCAN": 0.61, "HSE06": 0.43, "DD-PBE0": -0.07, "HISS": 0.1, "HSE06, relaxed": 0.41}, "stable_charge_at_the_conduction_edge,_before_any_hop": {"r²SCAN": "+1", "HSE06": "+1", "DD-PBE0": "−1", "HISS": "+1", "HSE06, relaxed": "+1"}, "those_methods_agree_on_it": false, "formation_energy_of_this_site's_vacancy_with_no_H,_before_any_settling_elsewhere,_by_charge_eV": {"+2": {"r²SCAN": 3.85, "HSE06": 4.13, "DD-PBE0": 5.15, "HISS": 4.96, "HSE06, relaxed": 4.16}, "0": {"r²SCAN": 3.82, "HSE06": 3.63, "DD-PBE0": 3.7, "HISS": 4.0, "HSE06, relaxed": 3.63}}, "energy_of_filling_it_from_H₂,_for_each_H,_with_electrons_at_the_conduction_edge_eV": {"from charge 0 to +1": {"r²SCAN": -0.42, "HSE06": -0.15, "DD-PBE0": 0.26, "HISS": -0.04, "HSE06, relaxed": -0.13}, "from charge +2 to +1": {"r²SCAN": -0.45, "HSE06": -0.65, "DD-PBE0": -1.19, "HISS": -1.01, "HSE06, relaxed": -0.67}}, "notes": ["At charge +1, the film doesn't go back once the defect is undone, but in r²SCAN stays 0.12 eV over where it began.", "At charge 0, in r²SCAN, the highest filled level lies over the conduction edge or within 0.6 eV of it, so in a larger cell the band may take its electrons.", "At charge −1, in r²SCAN, the highest filled level lies over the conduction edge or within 0.3 eV of it, so in a larger cell the band may take its electrons.", "At charge −1, the film doesn't go back once the defect is undone, but in r²SCAN stays 0.15 eV over where it began."], "note_on_the_runs": "A run of rough relaxations has up to four, with the time of all and the steps of the longest.", "run_times": ["rough r²SCAN relaxations of a search, in our DFT code, 83 runs (156 atoms): 89 to 3,695 s each on 4 vCPUs (AMD EPYC, AMD EPYC 9755, Intel Xeon).", "relaxations with a learned potential, and not DFT, 2 runs (156 atoms): 5 s each on one shared H100.", "r²SCAN relaxation and single point, in our DFT code, 6 runs (156 atoms): 231 to 573 s each on 8 vCPUs (AMD EPYC 9755).", "single points in HSE06, DD-PBE0, HISS, with the search for lower states, in our DFT code, 4 runs (156 atoms): 35 to 133 s each on one H100.", "HSE06 relaxation and single point, in our DFT code, 4 runs (156 atoms): 23 to 54 s each on one H100.", "r²SCAN force constants by finite differences, in our DFT code, 3 runs (156 atoms): 286 to 383 s each on 8 vCPUs (AMD EPYC 9755).", "the molecule O₂ in each method, in our DFT code (2 atoms): 43 s on one H200.", "the molecule H₂ in each method, in our DFT code (2 atoms): 42 s on one H200.", "rough r²SCAN relaxations of a search, in our DFT code (156 atoms): 7 s on one H200.", "r²SCAN relaxation and single point, in our DFT code (156 atoms): 11 s on one H200.", "single points in HSE06, DD-PBE0, HISS, with the search for lower states, in our DFT code (156 atoms): 33 s on one H200.", "HSE06 relaxation and single point, in our DFT code (156 atoms): 18 s on one H200.", "single points in r²SCAN, HSE06, DD-PBE0, HISS, with the search for lower states, in our DFT code (156 atoms): 92 s on one H200.", "single points in HSE06, with the search for lower states, in our DFT code (156 atoms): 30 s on one H200."]}